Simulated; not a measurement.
{"formula": "Ba6Se5", "space_group": "C2/m", "property": "relaxed structure and formation energy", "method": {"name": "r²SCAN+rVV10", "program": "dft", "known_error": "On compounds with a large volume per atom in our tests, it missed measured formation enthalpies by 0.06 eV per atom and volumes by 1.7% on average. Its competing phases and elements may have used any of our builds. Put on one zero, their energies agreed within 0.13 meV per atom in nine of ten, but about one magnetic run in fifty ended in another state."}, "notes": ["A learned potential took the relaxation's first steps, and DFT finished it. No distortion of lower symmetry was looked for, except any that an order of spins or orbitals brings, so the crystal may be unstable against one.", "The hull is built from a list of measured and predicted phases of these elements, in the same method. Most of those were relaxed by a learned potential and then loosely by DFT, which in a few left the potential's cell as it was.", "The states at the Fermi level are averaged over about 0.1 eV.", "A label such as Ba1 counts that element's sites, in the structure's order.", "The formation energy is relative to bcc Ba and trigonal Se.", "Our list of phases has no other structure of this formula, so none was compared."], "caution": "Some of these results are doubtful; see the notes after them.", "values": {"formation_energy_eV_per_atom": -2.143, "energy_above_hull_meV_per_atom": 34, "cohesive_energy_eV_per_atom": 4.59, "band_gap_eV": 0.0, "states_at_fermi_level_per_eV_per_atom": 0.4, "unenhanced_sommerfeld_coefficient_mJ_per_K2_per_mol_of_atoms": 0.94, "density_g_per_cm3": 4.73, "volume_Å3_per_atom": 38.87, "magnetic_order": "ferromagnetic", "kind_of_order_is_decided_in_this_method": false, "net_moment_μB_per_formula_unit": 0.84, "dimensions_of_bonding": 3, "is_polar": false, "nearest_neighbours_Å": {"Ba–Se": 3.22}, "neighbours": {"Ba1": "5 Se (1 at 3.22 and 4 at 3.29 Å) [BaSe₅ square pyramid]", "Ba2": "5 Se (1 at 3.23, 2 at 3.28 and 2 at 3.30 Å) [BaSe₅ square pyramid]", "Se1": "6 Ba (2 at 3.22 and 4 at 3.30 Å)", "Se2": "6 Ba (2 at 3.23, 2 at 3.29 and 2 at 3.30 Å)", "Se3": "6 Ba (4 at 3.28 and 2 at 3.29 Å)"}, "lowest_mixture_of_other_formulas": [{"formula": "BaSe", "space_group": "Fm-3m", "share_of_atoms": 0.909, "formation_energy_eV_per_atom": -2.395, "structure_is_from": "the Materials Project"}, {"formula": "Ba", "share_of_atoms": 0.091}], "energy_above_that_mixture_meV_per_atom": 34}, "structure": {"cell": {"a": 8.062, "b": 13.956, "c": 8.06, "beta": 109.45}, "sites": [["Ba", "4i", 0.2443, 0, 0.7546], ["Ba", "8j", 0.245, 0.1703, 0.2463], ["Se", "2a", 0, 0, 0], ["Se", "4g", 0, 0.3341, 0], ["Se", "4h", 0, 0.1668, 0.5]], "relaxed_in": "r²SCAN+rVV10", "before_relaxation": {"source": "a calculated one from the Alexandria database", "space_group": "C2/m", "cell": {"a": 8.165, "b": 14.137, "c": 8.171, "beta": 109.49}, "sites": [["Ba", "4i", 0.2457, 0, 0.7541], ["Ba", "8j", 0.2465, 0.1694, 0.248], ["Se", "2a", 0, 0, 0], ["Se", "4g", 0, 0.3333, 0], ["Se", "4h", 0, 0.1665, 0.5]]}}, "notes_on_the_results": {"notes": ["Through its 5 Se, each Ba shares edges with 8 Ba, and corners with 9 Ba (Ba–Se–Ba 92 to 180°).", "The relaxed crystal is itself among the listed phases, one from Alexandria.", "The magnetic order is undecided, since no order with opposed spins was tried. DFT often gives a metal weak moments that the real one lacks, so this one's may not be real."]}, "run_times": {"relaxation_and_ground_state": ["The learned potential PET-MAD, first guess at the structure, which DFT may not use (11 atoms): 13 s on 4 vCPUs (AMD EPYC).", "r²SCAN+rVV10 single point (11 atoms, 3×3×3 k-mesh, spin-polarised): 21 s on 4 vCPUs (AMD EPYC).", "r²SCAN+rVV10 single point, 3 runs (11 atoms, 84 k-points, light settings): from 8 s to 12 s (spin-polarised) on 16 vCPUs (AMD EPYC), summing to 30 s.", "r²SCAN+rVV10 relaxation, 4 runs (11 atoms): from 14 s (96 k-points, 5 steps) to 82 s (96 k-points, spin-polarised, 11 steps) on 16 vCPUs, summing to 2.5 min.", "r²SCAN+rVV10 single point with band energies (11 atoms, 6×6×6 k-mesh, bands at 150 k-points, spin-polarised): 34 s on 16 vCPUs (AMD EPYC).", "Together these used 59 vCPU-minutes."]}}